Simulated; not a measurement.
{"formula": "Sr4Pb3SnTe8", "space_group": "R-3m", "property": "Bader charges", "method": {"name": "r²SCAN+rVV10, with Bader's analysis of the density", "program": "our DFT code", "known_error": "In our tests on over 100 crystals, our DFT code's and VASP's mean charges of an element differed by 0.01 e in the median, and by about 0.3 e at most, in perchlorates, where our DFT code's match a calculation with all the electrons."}, "notes": ["A Bader charge is not an oxidation state: in a salt it's usually smaller, and in an alloy it also counts how the atoms share the space.", "Our own script averages the atoms' charges, and gives any maximum of the density on a bond between two like atoms of a non-metal or metalloid to those atoms.", "The values leave out spin–orbit coupling.", "The remaining notes are on the crystal's structure and ground state.", "Without spin–orbit coupling, the gap in r²SCAN+rVV10 of a compound of Pb, Bi or Po can be far wider than the real one, as it is in PbTe and Bi₂Te₃.", "With spin–orbit coupling a gap in r²SCAN+rVV10 is usually too narrow, so it needn't be nearer the real one than the gap without."], "structure": {"cell": {"a": 9.286, "c": 22.883}, "sites": [["Sr", "3a", 0, 0, 0], ["Sr", "9e", 0.5, 0, 0], ["Pb", "9d", 0.5, 0, 0.5], ["Sn", "3b", 0, 0, 0.5], ["Te", "6c", 0, 0, 0.2483], ["Te", "18h", 0.1651, 0.8349, 0.581]], "relaxed_in": "r²SCAN+rVV10", "starting_structure": "a calculated one from the Alexandria database"}, "values": {"mean_charges_e": {"Sr": 1.46, "Pb": 0.83, "Sn": 0.8, "Te": -1.14}, "mean_basin_volumes_Å3": {"Sr": 20.7, "Pb": 27.6, "Sn": 26.6, "Te": 47.2}}, "ground_state": {"method": "r²SCAN+rVV10", "program": "our DFT code", "energy_above_hull_meV_per_atom": 36, "magnetic_order": "none"}, "run_times": {"this_property": ["Our DFT code, r²SCAN+rVV10 single point with Bader charges (16 atoms, 4×4×4 k-mesh): 71 s on 4 vCPUs (Intel Xeon)."]}}